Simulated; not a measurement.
{"formula": "Ga0.244Al0.756Sb", "space_group": "F-43m", "property": "random alloy", "of": {"alloy": "Ga1-xAlxSb", "x": 0.756}, "method": {"name": "r²SCAN+rVV10 on a special quasirandom cell of 90 atoms, at 0 K and without the entropy of mixing; the gap is HSE06's without spin–orbit coupling, self-consistent on one k-point, plus what a dense mesh adds in the end members, and with degenerate band edges averaged", "program": "The DFT code, and icet 4.0 for the arrangement", "known_error": "In our tests on 14 alloys of tetrahedral semiconductors, the gap (with spin–orbit coupling, where that was calculated) was on average 0.2 eV narrower than the measured one (mostly at low temperature); outside the nitrides the bowing was on average 0.1 eV off, and usually too small; and six alloys' interaction parameters lay on average 0.03 eV from those fitted to phase diagrams, usually above."}, "notes": ["A point with no name holds a band edge of an end member, and in the alloy may lie on a valley's slope.", "The gap with spin–orbit coupling is HSE06's, less the 0.21 eV that the coupling takes from the end members' gaps in r²SCAN+rVV10, in proportion.", "The distances are means over each shared site's 4 nearest atoms.", "The formation energy is relative to fcc Al, α-Ga and rhombohedral Sb.", "Our list of phases has no other structure of this formula, so none was compared.", "Coordinates of k are in the reciprocal axes of the conventional cell."], "structure": {"cell": {"a": 6.146}, "sites": [[{"Ga": 0.244, "Al": 0.756}, "4a", 0, 0, 0], ["Sb", "4c", 0.25, 0.25, 0.25]], "relaxed_in": "r²SCAN+rVV10", "starting_structure": "one between the relaxed GaSb and AlSb, both begun in the structure of GaSb, which is a calculated one from the Materials Project"}, "values": {"band_gap_eV": 1.66, "band_gap_with_spin_orbit_eV": 1.45, "gap_type": "indirect", "valence_top_at": "Γ", "conduction_bottom_at": "near k = (0.89, 0, 0)", "least_direct_gap_eV": 1.84, "gaps_to_the_conduction_edge_at_other_points_eV": {"L": 1.66, "near k = (0.39, 0.39, 0.39)": 1.7}, "bowing_at_this_x_eV": 0.04, "end_members_gaps_in_this_structure_eV": {"GaSb": 0.87, "AlSb": 1.76}, "mixing_energy_meV_per_atom": 2.6, "interaction_parameter_eV_per_shared_site": 0.028, "formation_energy_eV_per_atom": -0.227, "density_g_per_cm3": 4.56, "volume_Å3_per_atom": 29.01, "volume_above_vegards_law_percent": 0.0, "mean_nearest_neighbour_distances_Å": {"Ga–Sb": 2.65, "Al–Sb": 2.66}}, "ground_state": {"method": "r²SCAN+rVV10", "program": "dft", "energy_above_hull_meV_per_atom": 3}, "notes_on_the_results": {"notes": ["The bowing is of the gap from Γ to near k = (0.89, 0, 0), which is 1.39 eV in GaSb and 1.76 in AlSb.", "The structure is the supercell's average, in GaSb's symmetry, and the atoms lie up to 0.02 Å from its sites. A learned potential took the relaxation's first steps, and DFT finished it."]}, "run_times": {"this_property": ["r²SCAN+rVV10 single point, 7 runs (2 atoms): from 2 s (6×6×6 k-mesh) to 8 s (9×9×9 k-mesh) on 4 vCPUs, summing to 36 s.", "r²SCAN+rVV10 relaxation, 2 runs (2 atoms, 4 steps): 5 s (6×6×6 k-mesh) and 8 s (7×7×7 k-mesh) on 4 vCPUs.", "r²SCAN+rVV10 relaxation (90 atoms, 2×2×2 k-mesh, 4 steps): 7.8 min on 16 vCPUs (AMD EPYC).", "r²SCAN+rVV10 single point with band energies, 6 runs (2 atoms): from 2 s (6×6×6 k-mesh, bands at 46 k-points) to 14 s (7×7×7 k-mesh, bands at 83 k-points) on 4 vCPUs, summing to 31 s.", "r²SCAN+rVV10 single point with band energies (90 atoms, 1 k-point, bands at 16 k-points): 8.9 min on 16 vCPUs (AMD EPYC).", "r²SCAN+rVV10+SOC single point with band energies, 4 runs (2 atoms): from 7 s (6×6×6 k-mesh, bands at 8 k-points) to 12 s (6×6×6 k-mesh, with a search for the band edges) on 4 vCPUs, summing to 36 s.", "The learned potential PET-MAD, first guess at the structure, which DFT may not use (2 atoms): 13 s on 4 vCPUs (AMD EPYC).", "The learned potential PET-MAD, relaxations of the shaken end members, with the choice of their supercell (90 atoms): 48 s on 4 vCPUs (AMD EPYC).", "HSE06 single point with band energies, 4 runs (2 atoms, bands at 5 k-points): from 13 s (45 k-points) to 19 s (6×6×6 k-mesh) on 16 vCPUs (AMD EPYC), summing to 63 s.", "icet and the learned potential PET-MAD, search for a special quasirandom structure, and its relaxation to start DFT from (90 atoms): 35 s on 4 vCPUs (AMD EPYC).", "HSE06 single point with unfolded bands (90 atoms, 1 k-point, bands at 5 k-points): 33 min on 32 vCPUs (AMD EPYC).", "Together these used 22 vCPU-hours.", "Of these, the runs added for a random alloy's supercell used 22 vCPU-hours.", "Its runs, timed or not, include those on its pure end members."]}}